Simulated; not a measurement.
{"formula": "TiV3Pd12", "space_group": "P4/mmm", "property": "relaxed structure and formation energy", "method": {"name": "r²SCAN", "program": "dft", "known_error": "On magnetic metals in our tests, it missed measured formation enthalpies by 0.08 eV per atom and volumes by 2% on average. Its competing phases and elements may have used any of our builds. Put on one zero, their energies agreed within 0.13 meV per atom in nine of ten, but about one magnetic run in fifty ended in another state."}, "notes": ["A learned potential took the relaxation's first steps, and DFT finished it. No distortion of lower symmetry was looked for, except any that an order of spins or orbitals brings, so the crystal may be unstable against one.", "The hull is built from a list of measured and predicted phases of these elements, in the same method. Most of those were relaxed by a learned potential and then loosely by DFT, which in a few left the potential's cell as it was.", "In our tests the cohesive energies of 22 transition metals missed by 0.4 eV per atom on average, and a compound carries its elements' errors in proportion.", "The states at the Fermi level are averaged over about 0.1 eV.", "A label such as V1 counts that element's sites, in the structure's order.", "The formation energy is relative to ω-Ti (lower in r²SCAN than its usual form), bcc V and fcc Pd (ferromagnetic in r²SCAN, unlike the real metal; the moments lower that metal by about 10 meV per Pd atom).", "Our list of phases has no other structure of this formula, so none was compared.", "r²SCAN can give a metal moments that are too large, or that the real one lacks, and can choose the wrong order."], "values": {"formation_energy_eV_per_atom": -0.373, "energy_above_hull_meV_per_atom": 0, "cohesive_energy_eV_per_atom": 4.62, "band_gap_eV": 0.0, "states_at_fermi_level_per_eV_per_atom": 0.49, "unenhanced_sommerfeld_coefficient_mJ_per_K2_per_mol_of_atoms": 1.14, "density_g_per_cm3": 10.46, "volume_Å3_per_atom": 14.67, "magnetic_order": "antiferromagnetic", "kind_of_order_is_decided_in_this_method": true, "net_moment_μB_per_formula_unit": 0.0, "dimensions_of_bonding": 3, "is_polar": false, "nearest_neighbours_Å": {"V–Pd": 2.71, "Pd–Pd": 2.74, "Ti–Pd": 2.74}, "neighbours": {"Ti": "12 Pd (8 at 2.74 and 4 at 2.75 Å) [cuboctahedron]", "V1 and V2": "12 Pd at 2.71 to 2.80 Å [cuboctahedron]", "Pd1": "8 Pd at 2.74 Å and 4 Ti at 2.75 Å [cuboctahedron]", "Pd2, Pd3 and Pd5": "4 V at 2.71 to 2.75 Å and 8 Pd at 2.75 Å [cuboctahedron]", "Pd4": "2 Ti at 2.74 Å, 8 Pd (2 at 2.74 and 6 at 2.75 Å) and 2 V at 2.80 Å [cuboctahedron]"}, "shortest_distances_of_other_pairs_Å": {"V–V": 3.83, "Ti–Ti": 3.89, "Ti–V": 3.94}, "lowest_mixture_of_other_formulas": [{"formula": "VPd3", "space_group": "I4/mmm", "share_of_atoms": 0.75, "formation_energy_eV_per_atom": -0.278, "structure_is_from": "the Materials Project"}, {"formula": "TiPd3", "space_group": "P6_3/mmc", "share_of_atoms": 0.25, "formation_energy_eV_per_atom": -0.658, "structure_is_from": "the Materials Project"}], "energy_above_that_mixture_meV_per_atom": 0}, "structure": {"cell": {"a": 3.888, "c": 15.529}, "sites": [["Ti", "1a", 0, 0, 0], ["V", "1b", 0, 0, 0.5], ["V", "2g", 0, 0, 0.2536], ["Pd", "1c", 0.5, 0.5, 0], ["Pd", "1d", 0.5, 0.5, 0.5], ["Pd", "2h", 0.5, 0.5, 0.2496], ["Pd", "4i", 0, 0.5, 0.1243], ["Pd", "4i", 0, 0.5, 0.3748]], "relaxed_in": "r²SCAN", "before_relaxation": {"source": "a calculated one from the Alexandria database", "space_group": "P4/mmm", "cell": {"a": 3.91, "c": 15.633}, "sites": [["Ti", "1a", 0, 0, 0], ["V", "1b", 0, 0, 0.5], ["V", "2g", 0, 0, 0.2523], ["Pd", "1c", 0.5, 0.5, 0], ["Pd", "1d", 0.5, 0.5, 0.5], ["Pd", "2h", 0.5, 0.5, 0.2503], ["Pd", "4i", 0, 0.5, 0.1253], ["Pd", "4i", 0, 0.5, 0.3751]]}}, "run_times": {"relaxation_and_ground_state": ["The learned potential PET-OMat, first guess at the structure, which DFT may not use (16 atoms): 9 s on 4 vCPUs (AMD EPYC).", "r²SCAN single point, 4 runs (16 atoms): from 19 s (243 k-points, light settings) to 32 s (200 k-points, spin-polarised, light settings) on 4 vCPUs, summing to 1.7 min.", "r²SCAN single point, 16 runs (spin-polarised): from 10 s (16 atoms, 243 k-points, light settings) to 2.9 min (32 atoms, 400 k-points) on 16 vCPUs, summing to 10 min.", "r²SCAN relaxation, 3 runs (spin-polarised, 5 steps): from 18 s (16 atoms, 196 k-points) to 43 s (32 atoms, 100 k-points) on 16 vCPUs (AMD EPYC), summing to 90 s.", "r²SCAN single point with band energies (32 atoms, 400 k-points, bands at 65 k-points, spin-polarised): 4.4 min on 16 vCPUs (Intel Xeon).", "Together these used 4.3 vCPU-hours."]}}